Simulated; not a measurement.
{"series": "Knocking atoms off bare Cu(111), then modified (added Br: 9 in the cell, or 13.7 per nm²), along the normal", "what_changes": "the kicked atoms", "about": "These values are gathered from the members' own records, and the series may have further members that aren't given here. A pair of members is compared in the methods that have both. The methods disagree on it if two put it in opposite orders, each by more than any stated margin, and it's otherwise too close to tell if one is within that margin. Signs are counted likewise. A percentage is null where the mean size is within the margin. Agreement between methods doesn't show that they're right.", "quantities": [{"quantity": "the frozen removal energy, in eV", "methods_and_checks": ["In VASP, on few k-points. The energy to take the kicked atoms far away with every atom frozen, theirs and the slab's, as single points on the r²SCAN structure. The slab and the free atoms are each neutral, and each the lowest that a few starting spins led to. The other methods start from r²SCAN's electronic states, and only rVV10 has long-range dispersion. Nothing relaxes, so it's more than a desorption energy. It can't be measured."], "members": [{"member": "Br from atom 62, with 2 bonds to Cu", "r²SCAN": 3.17, "r²SCAN+rVV10": 3.35, "PBEsol": 3.36, "RPBE": 2.58}, {"member": "Cu from atom 51, with 4 bonds to Br", "r²SCAN": 4.88, "r²SCAN+rVV10": 5.07, "PBEsol": 5.02, "RPBE": 3.74}, {"member": "CuBr from atom 51, with 4 bonds to Br and Cu", "note": "Its own record lists doubts.", "r²SCAN": 3.75, "r²SCAN+rVV10": 4.14, "PBEsol": 3.9, "RPBE": 2.47}], "agreement": {"margin": 0.1, "all methods": {"on_each_member's_sign": {"agree": 3, "disagree": 0}, "on_each_pair's_order": {"agree": 2, "disagree": 1}}, "r²SCAN+rVV10 against r²SCAN": {"on_each_member's_sign": {"agree": 3, "disagree": 0}, "on_each_pair's_order": {"agree": 3, "disagree": 0}, "mean_difference": 0.253, "mean_absolute_difference_as_percent_of_the_mean_size": 6.4, "mean_absolute_difference_in_changes_between_members_as_percent_of_their_mean_size": 12.3}, "PBEsol against r²SCAN": {"on_each_member's_sign": {"agree": 3, "disagree": 0}, "on_each_pair's_order": {"agree": 3, "disagree": 0}, "mean_difference": 0.16, "mean_absolute_difference_as_percent_of_the_mean_size": 4.1, "mean_absolute_difference_in_changes_between_members_as_percent_of_their_mean_size": 2.9}, "RPBE against r²SCAN": {"on_each_member's_sign": {"agree": 3, "disagree": 0}, "on_each_pair's_order": {"agree": 2, "disagree": 1}, "mean_difference": -1.0, "mean_absolute_difference_as_percent_of_the_mean_size": 25.5, "mean_absolute_difference_in_changes_between_members_as_percent_of_their_mean_size": 40.4}}}]}